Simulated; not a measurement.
{"material": "Pb(111) on NiSi(011) (MnP structure)", "family": "metal films on silicides and a germanide", "design": {"metal": "Pb(111)", "substrate": "NiSi(011)"}, "interface": "Pb(111) on NiSi(011) (MnP structure)", "metal_structure": "fcc", "model": "A clean film on a clean face, at 0 K. It is strained to a common cell with at least six of its atoms to a layer, and never to a smaller one or a multiple of that, even where the two lattices match, so it usually meets the face at many different sites. The work of adhesion is the work to part them, or twice the metal's surface energy if that is less. The contact angle follows from it by the Young–Dupré equation.", "method": "r²SCAN+rVV10 with PAW at 450 eV, in the DFT code. The learned potential PET-MAD searched for the face's reconstruction and the film's placing, and DFT relaxed the lowest that it found, with the ceramic's lower half held and the film's outer layers rigid. There is no dipole correction. Each material's crystal and surface energy, and an insulator's band edges, were calculated once beforehand, and aren't among this design's timed runs.", "check_against_measurements": {"summary": "No measurement of wetting was found for these crystals, so the values are unchecked. On insulating oxides and halides, the same method's changes were 0.73 J/m² off, against 0.84 for predicting none.", "properties": {}}, "work_of_adhesion_J_per_m2": 0.93, "work_to_part_J_per_m2": 1.44, "work_to_part_before_sides_relax_J_per_m2": 1.74, "work_to_part_by_PET_MAD_J_per_m2": 1.18, "given_back_as_sides_relax_J_per_m2": {"film": 0.27, "ceramic": 0.02}, "contact_angle_degrees": 0, "metal_surface_energy_J_per_m2": 0.47, "ceramic_surface_energy_mean_of_both_faces_J_per_m2": 1.97, "first_layer_above_highest_ceramic_atom_angstrom": 2.02, "first_layer_to_nearest_ceramic_atom": {"Pb–Si": {"least_angstrom": 2.86, "mean_angstrom": 2.97, "film_atoms": 6, "film_atoms_near_the_least": 6, "near_means_within_angstrom": 0.35}, "Pb–Ni": {"least_angstrom": 2.78, "mean_angstrom": 3.08, "film_atoms": 6, "film_atoms_near_the_least": 4, "near_means_within_angstrom": 0.35}}, "in_the_top_angstrom_of_a_cell_of_the_bare_face": "2 Si and 4 Ni", "area_angstrom2": 66.1, "film_principal_strains": [0.0672, -0.0282], "angle_as_laid_between_film_shortest_in_plane_bond_and_face_shortest_repeat_degrees": 0.0, "k_mesh": [4, 3, 1], "crystals": ["NiSi is indexed in Pnma, with a = 5.106 Å, b = 3.337 Å, c = 5.549 Å, as DFT relaxed it. It started from the Crystallography Open Database's entry 2300558, which PET-MAD relaxed first."], "structure_relaxed_by_PET_MAD": {"cell_angstrom": [[0.0, 6.475, 0.0], [-10.213, 0.0, 0.0], [0.0, 0.0, 29.225]], "elements": ["Si", "Si", "Si", "Si", "Ni", "Ni", "Ni", "Ni", "Ni", "Ni", "Ni", "Ni", "Si", "Si", "Si", "Si", "Si", "Si", "Si", "Si", "Ni", "Ni", "Ni", "Ni", "Ni", "Ni", "Ni", "Ni", "Si", "Si", "Si", "Si", "Si", "Si", "Si", "Si", "Ni", "Ni", "Ni", "Ni", "Ni", "Ni", "Ni", "Ni", "Si", "Si", "Si", "Si", "Pb", "Pb", "Pb", "Pb", "Pb", "Pb", "Pb", "Pb", "Pb", "Pb", "Pb", "Pb", "Pb", "Pb", "Pb", "Pb", "Pb", "Pb", "Pb", "Pb", "Pb", "Pb", "Pb", "Pb"], "positions_angstrom": [[-1.682, 2.811, 5.5], [-6.788, 2.811, 5.5], [-0.868, 6.049, 5.501], [-5.974, 6.049, 5.501], [-5.103, 1.52, 6.281], [-10.21, 1.52, 6.281], [-2.553, 4.756, 6.278], [-7.66, 4.756, 6.278], [-0.064, 4.122, 6.485], [-5.17, 4.122, 6.485], [-2.487, 0.884, 6.486], [-7.593, 0.884, 6.486], [-4.177, 6.051, 7.211], [-9.283, 6.051, 7.211], [-3.479, 2.815, 7.211], [-8.586, 2.815, 7.211], [-1.606, 4.282, 8.248], [-6.713, 4.282, 8.248], [-0.946, 1.044, 8.248], [-6.053, 1.044, 8.248], [-5.066, 2.973, 8.989], [-10.172, 2.973, 8.989], [-2.594, 6.211, 8.989], [-7.7, 6.211, 8.989], [-0.037, 5.656, 9.33], [-5.141, 5.652, 9.334], [-2.515, 2.414, 9.33], [-7.62, 2.417, 9.329], [-4.156, 1.093, 10.107], [-9.26, 1.097, 10.093], [-3.499, 4.329, 10.106], [-8.608, 4.336, 10.09], [-0.911, 2.634, 11.105], [-6.03, 2.606, 11.11], [-1.626, 5.844, 11.112], [-6.746, 5.874, 11.102], [-5.067, 4.556, 11.857], [-10.146, 4.564, 11.873], [-2.588, 1.318, 11.865], [-7.723, 1.328, 11.877], [-2.528, 3.919, 12.107], [-7.632, 3.93, 12.074], [-0.022, 0.693, 12.079], [-5.125, 0.682, 12.109], [-4.224, 2.644, 12.875], [-9.332, 2.657, 12.892], [-3.432, 5.879, 12.878], [-8.535, 5.89, 12.89], [-6.276, 10.834, 14.484], [-4.783, 7.528, 15.182], [-9.803, 10.836, 15.204], [-8.015, 7.606, 15.181], [-13.031, 10.758, 15.174], [-11.56, 7.579, 14.497], [-6.307, 6.269, 18.048], [-4.61, 9.587, 18.003], [-9.703, 6.432, 17.99], [-7.986, 9.676, 17.971], [-13.076, 6.334, 17.996], [-11.392, 9.495, 18.049], [-6.271, 8.23, 20.865], [-4.569, 4.992, 20.865], [-9.676, 8.23, 20.865], [-7.973, 4.992, 20.865], [-13.08, 8.23, 20.865], [-11.378, 4.992, 20.865], [-6.271, 10.388, 23.725], [-4.569, 7.151, 23.725], [-9.676, 10.388, 23.725], [-7.973, 7.151, 23.725], [-13.08, 10.388, 23.725], [-11.378, 7.151, 23.725]]}, "structure_relaxed_by_DFT": {"cell_angstrom": [[0.0, 6.475, 0.0], [-10.213, 0.0, 0.0], [0.0, 0.0, 29.225]], "elements": ["Si", "Si", "Si", "Si", "Ni", "Ni", "Ni", "Ni", "Ni", "Ni", "Ni", "Ni", "Si", "Si", "Si", "Si", "Si", "Si", "Si", "Si", "Ni", "Ni", "Ni", "Ni", "Ni", "Ni", "Ni", "Ni", "Si", "Si", "Si", "Si", "Si", "Si", "Si", "Si", "Ni", "Ni", "Ni", "Ni", "Ni", "Ni", "Ni", "Ni", "Si", "Si", "Si", "Si", "Pb", "Pb", "Pb", "Pb", "Pb", "Pb", "Pb", "Pb", "Pb", "Pb", "Pb", "Pb", "Pb", "Pb", "Pb", "Pb", "Pb", "Pb", "Pb", "Pb", "Pb", "Pb", "Pb", "Pb"], "positions_angstrom": [[-1.682, 2.811, 5.5], [-6.788, 2.811, 5.5], [-0.868, 6.049, 5.501], [-5.974, 6.049, 5.501], [-5.103, 1.52, 6.281], [-10.21, 1.52, 6.281], [-2.553, 4.756, 6.278], [-7.66, 4.756, 6.278], [-0.064, 4.122, 6.485], [-5.17, 4.122, 6.485], [-2.487, 0.884, 6.486], [-7.593, 0.884, 6.486], [-4.177, 6.051, 7.211], [-9.283, 6.051, 7.211], [-3.479, 2.815, 7.211], [-8.586, 2.815, 7.211], [-1.606, 4.282, 8.248], [-6.713, 4.282, 8.248], [-0.946, 1.044, 8.248], [-6.053, 1.044, 8.248], [-5.066, 2.973, 8.989], [-10.172, 2.973, 8.989], [-2.594, 6.211, 8.989], [-7.7, 6.211, 8.989], [-0.037, 5.637, 9.308], [-5.15, 5.64, 9.322], [-2.509, 2.403, 9.322], [-7.622, 2.4, 9.308], [-4.157, 1.085, 10.085], [-9.266, 1.086, 10.081], [-3.501, 4.323, 10.084], [-8.605, 4.323, 10.082], [-0.902, 2.612, 11.114], [-6.039, 2.581, 11.11], [-1.62, 5.818, 11.11], [-6.756, 5.85, 11.115], [-5.065, 4.53, 11.84], [-10.129, 4.534, 11.857], [-2.592, 1.291, 11.84], [-7.742, 1.297, 11.86], [-2.539, 3.901, 12.069], [-7.633, 3.917, 12.073], [-0.025, 0.679, 12.071], [-5.118, 0.663, 12.07], [-4.218, 2.623, 12.877], [-9.319, 2.634, 12.923], [-3.439, 5.86, 12.881], [-8.553, 5.872, 12.923], [-6.262, 10.814, 14.47], [-4.814, 7.476, 15.156], [-9.833, 10.872, 15.201], [-7.983, 7.645, 15.18], [-13.003, 10.705, 15.145], [-11.582, 7.56, 14.475], [-6.286, 6.26, 18.042], [-4.609, 9.57, 17.969], [-9.635, 6.399, 17.959], [-8.055, 9.635, 17.948], [-13.076, 6.326, 17.964], [-11.403, 9.502, 18.037], [-6.285, 8.298, 20.731], [-4.583, 5.061, 20.731], [-9.689, 8.298, 20.731], [-7.987, 5.061, 20.731], [-13.093, 8.298, 20.731], [-11.391, 5.061, 20.731], [-6.285, 10.457, 23.591], [-4.583, 7.219, 23.591], [-9.689, 10.457, 23.591], [-7.987, 7.219, 23.591], [-13.093, 10.457, 23.591], [-11.391, 7.219, 23.591]]}, "work_of_adhesion_is_capped": "The calculated work to part is larger than the metal's own work of cohesion, so the work of adhesion is the latter. The work to part is the interface's, and a margin of under about 0.1 J/m² doesn't settle which would break first.", "run_times": ["search of a film's placings with PET-MAD (72 atoms): 71 s on 16 vCPUs (AMD EPYC).", "r²SCAN+rVV10 relaxation of a slab, 5 runs (24 to 72 atoms): 43 to 211 s each on 16 vCPUs (AMD EPYC, Intel Xeon)."]}